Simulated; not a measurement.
{"formula": "BaSm2Ti3O10", "space_group": "Cmcm", "property": "electric field gradients and quadrupole couplings", "method": {"name": "r²SCAN", "program": "our DFT code", "known_error": "In our tests on 74 crystals, 83 quadrupole couplings of various elements lay typically 10% from the measured ones, and within 25% four times in five, though small ones can be far off."}, "notes": ["The gradients are for atoms at rest. Vzz is the tensor's principal value of largest size. A coupling is the size of eQVzz/h, for the isotope's tabulated quadrupole moment Q (Stone, IAEA, INDC(NDS)-0833, 2021). A site's number counts its element's sites in the structure's order.", "Any hyperfine field from the 4f moments of Sm is left out.", "The remaining notes are on the crystal's structure and ground state.", "Sm is calculated as trivalent, with its 4f electrons held in the core, so their moment and levels are left out. Its PAW file is pslibrary's, regenerated with an added f projector that was set by agreement with VASP.", "Sm's empty 4f level may really lie below the conduction band, and narrow the gap.", "The gap in r²SCAN is usually too narrow, unless a real 4f level lies inside it."], "caution": "Some of these results are doubtful; see the notes after them.", "values": {"sites": {"Ba": {"Vzz_1e21_V_per_m2": -17.5, "asymmetry": 0.21, "isotope": "137Ba", "quadrupole_coupling_size_MHz": 99.6, "highest_NQR_line_MHz": 50.2}, "Sm1": {"Vzz_1e21_V_per_m2": null}, "Sm2": {"Vzz_1e21_V_per_m2": null}, "Ti1": {"Vzz_1e21_V_per_m2": -3.73, "asymmetry": 0.56, "Vzz_axis": "towards a neighbouring O", "isotope": "49Ti", "quadrupole_coupling_size_MHz": 22.3, "highest_NQR_line_MHz": 4.62}, "Ti2": {"Vzz_1e21_V_per_m2": 2.18, "asymmetry": 0.43, "Vzz_axis": "along a", "isotope": "49Ti", "quadrupole_coupling_size_MHz": 13.0, "highest_NQR_line_MHz": 2.74}, "O1": {"Vzz_1e21_V_per_m2": 0.92, "asymmetry": 0.86, "isotope": "17O", "quadrupole_coupling_size_MHz": 0.569, "highest_NQR_line_MHz": 0.154}, "O2": {"Vzz_1e21_V_per_m2": -1.8, "asymmetry": 0.11, "isotope": "17O", "quadrupole_coupling_size_MHz": 1.12, "highest_NQR_line_MHz": 0.334}, "O3": {"Vzz_1e21_V_per_m2": 2.49, "asymmetry": 0.29, "isotope": "17O", "quadrupole_coupling_size_MHz": 1.54, "highest_NQR_line_MHz": 0.455}, "O4": {"Vzz_1e21_V_per_m2": -1.93, "asymmetry": 0.82, "isotope": "17O", "quadrupole_coupling_size_MHz": 1.2, "highest_NQR_line_MHz": 0.326}, "O5": {"Vzz_1e21_V_per_m2": 0.42, "asymmetry": 0.99, "isotope": "17O", "quadrupole_coupling_size_MHz": 0.259, "highest_NQR_line_MHz": 0.069}, "O6": {"Vzz_1e21_V_per_m2": 1.12, "asymmetry": 0.89, "isotope": "17O", "quadrupole_coupling_size_MHz": 0.691, "highest_NQR_line_MHz": 0.186}, "O7": {"Vzz_1e21_V_per_m2": 2.48, "asymmetry": 0.51, "isotope": "17O", "quadrupole_coupling_size_MHz": 1.53, "highest_NQR_line_MHz": 0.44}}}, "structure": {"cell": {"a": 3.88, "b": 28.057, "c": 7.603}, "sites": [["Ba", "4c", 0, 0.2565, 0.25], ["Sm", "4c", 0, 0.4273, 0.25], ["Sm", "4c", 0, 0.5805, 0.25], ["Ti", "4a", 0, 0, 0], ["Ti", "8f", 0, 0.1454, 0.5053], ["O", "4b", 0, 0.5, 0], ["O", "4c", 0, 0.1472, 0.25], ["O", "4c", 0, 0.8787, 0.25], ["O", "4c", 0, 0.9812, 0.25], ["O", "8f", 0, 0.0664, 0.0599], ["O", "8f", 0, 0.2068, 0.5481], ["O", "8f", 0, 0.3705, 0.008]], "relaxed_in": "r²SCAN", "starting_structure": "a calculated one from the Materials Project"}, "ground_state": {"method": "r²SCAN", "program": "our DFT code", "energy_above_hull_meV_per_atom": 18, "magnetic_order_without_4f_moments": "none"}, "notes_on_the_results": {"notes": ["In 10²¹ V/m², Vzz comes out as +19.5 (asymmetry 0.50) at Sm1 and +25.2 (asymmetry 0.05) at Sm2. That isn't given as a value, since the 4f electrons are frozen as a round shell, which leaves out their own gradient.", "Where the asymmetry is near 1, Vzz's sign and axis say little."]}, "run_times": {"this_property": ["Our DFT code, r²SCAN single point with electric field gradients (32 atoms, 120 k-points): 20 s on 16 vCPUs (AMD EPYC)."]}}